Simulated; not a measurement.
{"formula": "Mn2FeIr", "space_group": "I-4m2", "property": "magnetic ground state among collinear orders", "method": {"name": "r²SCAN", "program": "dft", "known_error": "On metals of V to Ni other than oxides and halides in our tests, it told rightly whether a magnet has a net moment or is an antiferromagnet in 82 of 96, made strong magnets' net moments 14% too large on average, and gave moments to 13 of 22 that have no magnetic order. Its competing phases and elements may have used any of our builds. Put on one zero, their energies agreed within 0.13 meV per atom in nine of ten, but about one magnetic run in fifty ended in another state."}, "notes": ["The moments are spins alone, and a site's is that within a sphere whose radius is about 0.4 of its atom's shortest bond.", "A label such as Mn1 counts that element's sites, in the structure's order.", "The values with spin–orbit coupling rest on a further run, with no atom moved and the spins started along c. All the others leave it out.", "Moments that are too large can reverse the polarisation's sign, as they do in iron.", "r²SCAN puts the magnetic metals Cr, Fe and Co too low in energy beside many of their compounds, so one that has been made can seem unstable, most of all where that element is among its competing phases.", "In our tests r²SCAN made most magnetic metals' net moments too large, a few by over half. A weak moment can be several times too large, and even a large one may not be real.", "r²SCAN's large moments on Mn made several metals' volumes over 5% too large in our tests."], "caution": "Some of these results are doubtful; see the notes after them.", "structure": {"cell": {"a": 3.821, "c": 7.379}, "sites": [["Mn", "2a", 0, 0, 0], ["Mn", "2c", 0, 0.5, 0.25], ["Fe", "2b", 0, 0, 0.5], ["Ir", "2d", 0, 0.5, 0.75]], "relaxed_in": "r²SCAN", "starting_structure": "a calculated one from the Alexandria database"}, "values": {"magnetic_order": "ferrimagnetic", "kind_of_order_is_decided_in_this_method": true, "net_moment_μB_per_formula_unit": 3.2, "magnetisation_T": 0.69, "site_moments_μB": {"Mn1": -3.62, "Mn2": 3.61, "Fe": 3.06, "Ir": 0.28}, "spin_polarisation_at_fermi_level_percent": -14, "with_spin_orbit": {"sizes_of_spin_moments_μB": {"Mn": 3.6, "Fe": 3.05, "Ir": 0.27}, "net_spin_moment_μB_per_formula_unit": 3.19}, "without_it_on_the_same_k_points": {"sizes_of_spin_moments_μB": {"Mn": 3.61, "Fe": 3.06, "Ir": 0.28}, "net_spin_moment_μB_per_formula_unit": 3.2}, "list_of_orders": [{"order": "the ground state's order (spins opposed in all of the Mn1–Mn2 pairs at 2.66 Å, none of the Fe–Mn2 pairs at 2.66 Å and all of the Fe–Mn1 pairs at 2.70 Å)", "energy_meV_per_magnetic_atom": -341}, {"order": "spins opposed in all of the Mn1–Mn2 pairs at 2.66 Å, all of the Fe–Mn2 pairs at 2.66 Å and none of the Fe–Mn1 pairs at 2.70 Å", "energy_meV_per_magnetic_atom": -286}, {"order": "spins opposed in half of the Mn1–Mn2 pairs at 2.66 Å, half of the Fe–Mn2 pairs at 2.66 Å and all of the Fe–Mn1 pairs at 2.70 Å", "energy_meV_per_magnetic_atom": -214}, {"order": "Fe opposed to Mn (spins opposed in none of the Mn1–Mn2 pairs at 2.66 Å, all of the Fe–Mn2 pairs at 2.66 Å and all of the Fe–Mn1 pairs at 2.70 Å)", "energy_meV_per_magnetic_atom": -186}, {"order": "parallel spins", "energy_meV_per_magnetic_atom": 0}]}, "ground_state": {"method": "r²SCAN", "program": "dft", "energy_above_hull_meV_per_atom": 61}, "notes_on_the_results": {"notes": ["By their coarse meshes of k-points, the list's energies can be several meV off.", "The polarisation is averaged over about 0.1 eV, and is negative since it favours the minority spin.", "Spins are opposed in all of the Mn1–Mn2 pairs at 2.66 Å and in all of the Fe–Mn1 pairs at 2.70 Å.", "This is the lowest state found from 18 collinear starts. The list's distances and energies, per Mn or Fe atom, are from rougher runs with fewer k-points, on one structure close to the final one. With the two compared states relaxed and with the full k-points, this state lies 225 meV per Mn or Fe atom below parallel spins. The list leaves out further states, from −192 up."]}}